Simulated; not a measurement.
{"formula": "TiSnO3", "space_group": "R-3", "property": "point defect", "of": {"defect": "O vacancy"}, "method": {"name": "r²SCAN+rVV10 supercell at one k-point, searched from several starting structures in PBEsol, corrected for its size, and set against HSE06's band edges", "program": "VASP 6.6.1, with our DFT code for the band edges and the permittivity, and pydefect 0.10.1 for the correction", "known_error": "Seven anion vacancies' levels were 0.6 eV from measured ones on average; formation energies were 0.5 eV off for Schottky and Frenkel pairs, nearly all in halides, and a like calculation of neutral oxygen vacancies was 0.8 eV off."}, "notes": ["Charges from +2 to 0 were calculated, in a supercell of 60 atoms whose images lie 10.1 Å apart. There, at one mean-value k-point, away from Γ, VASP relaxed six defect structures with PBEsol, and then, with r²SCAN+rVV10, the best at each charge that the defect held. A relaxation stops, often at its first step in the second functional, once it is predicted to gain under 4 meV more in the first or 8 meV in the second, and that gain is counted. One that runs out of steps may have up to 50 meV left. The size correction (after Kumagai and Oba) uses a static permittivity of 10 to 30 by axis.", "O₂ is taken as no richer than at 1000 K and 1 bar, and all else is at 0 K.", "The remaining notes are on the crystal's structure and ground state.", "The gap in r²SCAN+rVV10 is typically 20 to 30% too narrow, by our tests."], "caution": "Some of these results are doubtful; see the notes after them.", "values": {"host_band_gap_eV": 1.89, "stable_charges": [2, 1, 0], "further_charges_may_be_stable": true, "transition_levels": [{"charges": "+2/+1", "above_valence_band_eV": 0.54, "below_conduction_band_eV": 1.35}, {"charges": "+1/0", "above_valence_band_eV": 0.95, "below_conduction_band_eV": 0.94}], "formation_energy_with_fermi_level_at_valence_band_top_eV": {"+2": 0.81, "+1": 1.35, "0": 2.31}, "formation_energy_with_fermi_level_in_mid_gap_eV": 2.3, "growth_for_these_energies": {"favours_the_defect": "most", "chemical_potentials_from_elements_at_0_K_eV": {"O": -2.93}, "in_equilibrium_with": ["the phases into which the crystal would decompose, in its place", "elemental Sn", "solid SnO₂ from the Materials Project"]}, "unpaired_electrons": {"+2": 0, "+1": 1, "0": 0}, "capture_of_a_carrier": {"charge_before": 0, "captures": "hole", "zero_phonon_line_eV": 0.95, "relaxation_energy_eV": 0.58, "mean_phonon_energy_meV": 52, "huang_rhys_factor": 11.2, "classical_barrier_to_nonradiative_capture_eV": 0.06, "emission_peak_if_radiative_eV": null, "emission_width_at_300_K_eV": null}}, "structure": {"cell": {"a": 5.061, "c": 20.541}, "sites": [["Ti", "6c", 0, 0, 0.1701], ["Sn", "6c", 0, 0, 0.393], ["O", "18f", 0.0012, 0.3554, 0.5519]], "relaxed_in": "r²SCAN+rVV10", "starting_structure": "a calculated one from the Materials Project"}, "ground_state": {"method": "r²SCAN+rVV10", "program": "our DFT code", "energy_above_hull_meV_per_atom": 27, "magnetic_order": "none"}, "notes_on_the_results": {"notes": ["Aligned by the mean electrostatic potential, HSE06's valence-band top lies 0.17 eV below r²SCAN+rVV10's, and its conduction-band bottom 0.53 eV above r²SCAN+rVV10's, whose gap is 1.19 eV with the supercell's settings. These values leave out spin–orbit coupling, which hardly changes the ground state's gap. Unless it is said below, a deep level stays put while those edges move, so its depth changes by that edge's shift.", "At a charge of +2, its 2 nearest Ti (at first 1.92 to 1.99 Å away) move about 0.35 Å outwards, and its nearest Sn (at first 2.12 Å away) moves about 0.5 Å outwards. At a charge of +1, with one unpaired electron and 42% of the atoms' spin on one Sn, its 2 nearest Ti (at first 1.92 to 1.99 Å away) move about 0.25 Å outwards, and its nearest Sn (at first 2.12 Å away) moves about 0.3 Å inwards. At a charge of 0, its 2 nearest Ti (at first 1.92 to 1.99 Å away) move about 0.1 Å outwards, and its nearest Sn (at first 2.12 Å away) moves about 0.5 Å inwards.", "These energies put the crystal 27 meV per atom above its competing phases of other formulas, which is within the functional's error, so it is taken as level with them, which narrows the chemical potentials' range or fixes them.", "At a charge of 0 the defect can capture a hole from the valence-band top, which frees 0.95 eV. The atoms then move, by 2.7 amu^½ Å in mass-weighted distance, and give 0.58 eV to phonons, so the emission peaks at 0.37 eV. Of that relaxation, 0.25 eV is the correction for the cell's size, mostly for the ions' polarisation beyond it. The motion and its forces are only those within the cell. By the forces that set off that motion, the phonons' mean energy is 52 meV, and so the Huang–Rhys factor is 11. That makes the band 0.41 eV wide at half its height in the cold, and 0.47 eV at 300 K. The two states' parabolas cross 0.06 eV up, which is the classical barrier to capture without light. Any error in HSE06's gap passes into these energies. Stiff modes rule the phonons' mean energy, so the Huang–Rhys factor is a lower bound. By these energies so much of what the capture frees goes to phonons that it would hardly give light, so its peak and width are only for information. In our tests in GaN, this method's emission peaks were 0.15 to 0.9 eV too low.", "No run was made at a negative charge, since the search stops where PBEsol shows no level of the defect's own for more electrons, so such a state isn't ruled out."]}, "run_times": {"this_property": ["Our DFT code, r²SCAN single point, 2 runs (10 atoms): 6 s (81 k-points) and 10 s (256 k-points) on 4 vCPUs (AMD EPYC).", "Our DFT code, r²SCAN single point with band energies, 3 runs (10 atoms, 81 k-points): from 8 s (bands at 33 k-points) to 10 s (bands at 69 k-points) on 4 vCPUs (AMD EPYC), summing to 26 s.", "Our DFT code, HSE06 single point with band energies (10 atoms, 108 k-points, bands at 2 k-points): 52 s on 16 vCPUs (Intel Xeon).", "Our DFT code, r²SCAN single point with band energies (10 atoms, 196 k-points, bands at 4 k-points): 5 s on 4 vCPUs (AMD EPYC 9R45).", "Our DFT code, r²SCAN DFPT Γ-point phonons, permittivity and Born charges with their ground state (10 atoms, 108 k-points, further k-points of its own for the field's response): 67 s on 4 vCPUs (Intel Xeon 6975P-C).", "pydefect, finite-size charge corrections, 8 runs: 2 s each on 4 vCPUs (AMD EPYC), summing to 16 s.", "Its runs, timed or not, include those on the perfect crystal, and any on an element, but not those behind its hull of competing phases."]}}